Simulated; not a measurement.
{"formula": "Ba2CuO3", "space_group": "Immm", "property": "lattice thermal conductivity", "of": {"temperature_K": 600}, "method": {"name": "the phonons' Boltzmann equation with three-phonon, four-phonon and isotope scattering but none by spins, and wave-like tunnelling between branches, on forces from r²SCAN", "program": "The DFT code, phono3py 4.13 and FourPhonon 1.3, with our own scripts for the force constants"}, "notes": ["The crystal is taken as perfectly ordered, and any mixing of its elements on one kind of site, as in a solid solution, would usually lower the conductivity, and greatly if their masses differ widely.", "The conductivity is a mean over directions, for the perfect lattice as it is at 0 K, whether or not that survives to this temperature.", "The force constants were fitted to the forces in 76 randomly displaced supercells, with Born charges found by perturbation theory with PBEsol+U, on the crystal as relaxed in that.", "The strongest bonds set the cubic forces' share, which says little of a loosely held atom.", "The carriers' medians are weighted by the heat that each mode carries, and that of the free path needn't be the product of the other two. These medians follow whichever modes still carry the heat, so more scattering can raise them.", "Branches are counted from the lowest at each wavevector.", "The phonons' mesh has 1,950 wavevectors, and a listed mode's share of the heat is that of all its equivalent wavevectors together. The modes nearest Γ also stand for the longer waves that the mesh misses, so their shares, and those of the lowest frequencies, depend on the mesh.", "Tunnelling between branches is in the conductivity, and is left out of the shares of the heat and of the medians. Tunnelling isn't calculated again for any figure in grains, with one isotope or without four-phonon scattering.", "The grains' walls are taken to scatter every phonon.", "The heat capacity and the diffusivity too are the vibrations' alone.", "Wavevectors q are in the reciprocal axes of the conventional cell.", "The remaining notes are on the crystal's structure and ground state.", "r²SCAN can choose the wrong magnetic order, or give one to a crystal that really has none."], "caution": "Some of these results are doubtful; see the notes after them.", "values": {"conductivity_W_per_m_K": 2.7, "conductivity_by_axis_W_per_m_K": {"a": 2.5, "b": 2.9, "c": 2.7}, "isotopically_pure_conductivity_W_per_m_K": 2.7, "conductivity_in_100_nm_grains_W_per_m_K": 2.1, "lattice_thermal_diffusivity_mm2_per_s": 1.2, "isochoric_heat_capacity_MJ_per_m3_K": 2.36, "heat_carriers": {"median_free_path_nm": 12, "median_speed_km_per_s": 2.5, "median_lifetime_ps": 4.5, "percent_of_heat_capacity_that_carries_half_the_heat": 1.2}, "frequency_below_which_heat_is_carried_cm-1": {"50%": 57, "90%": 215}, "percent_of_heat_by_frequency_cm-1": {"0 to 50": 43, "50 to 100": 33, "100 to 150": 9, "150 to 200": 4, "200 to 250": 3, "250 to 300": 3, "300 to 350": 2, "over 350": 4}, "percent_of_heat_by_branch": {"1": 22, "2": 28, "3": 22, "4": 6, "5": 6, "6": 2, "7 to 18": 15}, "modes_that_carry_the_most_heat": [{"branch": 2, "at": "q = (0, 0, 1/5)", "equivalent_wavevectors": 2, "frequency_cm-1": 14, "speed_km_per_s": 2.7, "lifetime_ps": 230, "percent_of_heat": 4.3}, {"branch": 2, "at": "q = (0, 1/13, 0)", "equivalent_wavevectors": 2, "frequency_cm-1": 18, "speed_km_per_s": 2.9, "lifetime_ps": 120, "percent_of_heat": 3.4}, {"branch": 3, "at": "q = (0, 0, 1/5)", "equivalent_wavevectors": 2, "frequency_cm-1": 26, "speed_km_per_s": 5.0, "lifetime_ps": 33, "percent_of_heat": 2.2}, {"branch": 3, "at": "q = (1/15, 0, 1/5)", "equivalent_wavevectors": 4, "frequency_cm-1": 35, "speed_km_per_s": 4.5, "lifetime_ps": 19, "percent_of_heat": 2.0}, {"branch": 3, "at": "q = (1/15, 0, 0)", "equivalent_wavevectors": 2, "frequency_cm-1": 27, "speed_km_per_s": 4.5, "lifetime_ps": 30, "percent_of_heat": 2.0}, {"branch": 1, "at": "q = (1/15, 1/13, 0)", "equivalent_wavevectors": 4, "frequency_cm-1": 21, "speed_km_per_s": 2.6, "lifetime_ps": 44, "percent_of_heat": 1.8}, {"branch": 3, "at": "q = (0, 1/13, 1/5)", "equivalent_wavevectors": 4, "frequency_cm-1": 40, "speed_km_per_s": 4.8, "lifetime_ps": 13, "percent_of_heat": 1.6}, {"branch": 3, "at": "q = (1/15, 1/13, 1/5)", "equivalent_wavevectors": 8, "frequency_cm-1": 47, "speed_km_per_s": 4.5, "lifetime_ps": 7.6, "percent_of_heat": 1.5}], "heat_capacity_weighted_anharmonic_linewidth_percent_of_frequency": 7.2, "cubic_forces_at_classical_thermal_displacements_percent_of_harmonic": 26, "four_phonon_percent_of_heat_carrying_phonons_scattering": 10, "tunnelling_percent_of_conductivity": 9}, "structure": {"cell": {"a": 3.802, "b": 4.105, "c": 13.09}, "sites": [["Ba", "4i", 0, 0, 0.3544], ["Cu", "2a", 0, 0, 0], ["O", "2d", 0.5, 0, 0.5], ["O", "4i", 0, 0, 0.1469]], "relaxed_in": "r²SCAN", "starting_structure": "a calculated one from the Materials Project"}, "ground_state": {"method": "r²SCAN", "program": "dft", "energy_above_hull_meV_per_atom": 0, "magnetic_order": "antiferromagnetic"}, "notes_on_the_results": {"notes": ["The forces are those of its antiferromagnetic order at 0 K. Its spins then have less symmetry than the crystal, so the fit averages the force constants over their domains, and misses the harmonic forces by 2.1%. Heat that the spins carry is left out, and so is their scattering of phonons. In our test at 300 K, MnF₂, MnO and MnTe, and NiO and Fe₂O₃ with a U, came out at 0.7 to 1.4 times their measured conductivities, but Cr₂O₃ at 3.4 times.", "The conductivity would be 12% higher without four-phonon scattering, and 1% lower in the relaxation-time approximation.", "Our own correction for the longest sound waves, which phono3py's mesh samples poorly, gives 10% of the conductivity.", "At 600 K its phonons are strongly damped. Heat then also shifts their frequencies, which is left out, and can change the value by a third or more.", "A separate calculation of its harmonic spectrum, by frozen waves, found no imaginary mode at its own wavevectors.", "The remaining notes are on the crystal's structure and ground state.", "Without a U, the gap in r²SCAN of a compound with moments on an open d shell can be several times too narrow."], "on_the_method": {"known_error": "In our test of r²SCAN near 300 K on 7 crystals with such strongly damped phonons, it was typically a factor of 1.4 from the measured value, and mostly too low. None of those was a metal or a magnet, or held hydrogen."}}, "run_times": {"this_property": ["Drawing of randomly displaced supercells: 1 s on 4 vCPUs (Intel Xeon).", "r²SCAN single point, 80 runs (spin-polarised): from 22 s (36 atoms, 2×2×2 k-mesh) to 6.0 min (60 atoms, 16 k-points) on 16 vCPUs, summing to 2.2 h.", "PBEsol+U single point, 5 runs (12 atoms, spin-polarised): from 13 s (48 k-points) to 33 s (200 k-points) on 4 vCPUs, summing to 2.0 min.", "PBEsol+U search for the lowest filling of the orbitals, 2 runs (12 atoms, 20 k-points, spin-polarised, light settings): 3 to 4 s each on 4 vCPUs (AMD EPYC).", "PBEsol+U relaxation (12 atoms, 48 k-points, spin-polarised, 7 steps): 57 s on 16 vCPUs (AMD EPYC).", "PBEsol+U single point with band energies, 2 runs (12 atoms, 200 k-points, spin-polarised): 34 s (bands at 20 k-points) and 44 s (bands at 96 k-points) on 16 vCPUs (Intel Xeon).", "PBEsol+U DFPT permittivity and Born charges with their ground state (12 atoms, 120 k-points, 480-point k-mesh for the field's response in a reduced basis, spin-polarised): 4.9 min on 16 vCPUs (AMD EPYC).", "phono3py and FourPhonon, phonon Boltzmann transport with three-phonon scattering and randomly sampled four-phonon processes, after a fit of force constants to given forces (6 atoms, 1,950 three-phonon q-points): 3.3 min on 16 vCPUs (Intel Xeon).", "Together these used 38 vCPU-hours."]}}